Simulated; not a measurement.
{"formula": "Ca2BiPtO6", "space_group": "P2_1/c", "property": "magnetic moments under pressure", "method": {"name": "r²SCAN, from cells of slightly less and more volume with the shape and atoms relaxed, at 0 K", "program": "dft", "known_error": "In our tests of r²SCAN on three strongly magnetic metals, the net moment's fall with pressure was within 12% of the measured one in two of them, but three times too small in YFe₂, and in 29 crystals whose d ln m/d ln V was 1 or more, another meta-GGA found no magnetic order in half, and typically differed by a factor of two in the rest."}, "notes": ["The values leave out spin–orbit coupling.", "The remaining notes are on the crystal's structure and ground state.", "Without a U, r²SCAN can turn an insulating oxide or halide with moments into a metal.", "r²SCAN can give a metal moments that are too large, or that the real one lacks, and can choose the wrong order."], "structure": {"cell": {"a": 5.582, "b": 5.834, "c": 9.668, "beta": 124.1}, "sites": [["Ca", "4e", 0.2736, 0.0641, 0.7519], ["Bi", "2a", 0, 0, 0], ["Pt", "2d", 0.5, 0, 0.5], ["O", "4e", 0.1436, 0.0527, 0.2665], ["O", "4e", 0.2713, 0.6882, 0.0634], ["O", "4e", 0.3876, 0.2106, 0.0657]], "relaxed_in": "r²SCAN", "starting_structure": "a calculated one from the Alexandria database"}, "values": {"log_moment_slope_with_log_volume": null, "hydrostatic_bulk_modulus_GPa": 140}, "ground_state": {"method": "r²SCAN", "program": "dft", "energy_above_hull_meV_per_atom": 61, "magnetic_order": "ferromagnetic", "kind_of_order_is_decided_in_this_method": false}, "notes_on_the_results": {"notes": ["With 2% less and more volume (steps of 0.02 in ln V), and the shape and atoms relaxed, in the same magnetic order, the pressure changes by +2.92 and −2.68 GPa, which is a bulk modulus of 140 GPa. Each 1% of volume changes a by 0.40%, b by 0.21% and c by 0.39%, and the angles too."]}, "run_times": {"this_property": ["r²SCAN relaxation in a fixed cell, 9 runs (20 atoms, 350 k-points, spin-polarised): from 55 s (2 steps) to 2.5 min (4 steps) on 16 vCPUs (Intel Xeon), summing to 13 min."]}}